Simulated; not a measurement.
{"formula": "Ba2LaCo2TaO8", "space_group": "P4/mmm", "property": "surface energy and band edges", "of": {"face": "(1 0 0)", "terminations": ["Co2TaO5, with Ba2LaO3 at 2.01 Å beneath it as cut", "Ba2LaO3, with Co2TaO5 at 2.01 Å beneath it as cut"]}, "method": {"name": "r²SCAN on a slab", "program": "dft"}, "notes": ["The cut breaks 16.9 Ba–O (2.86 to 3.05 Å), 4.2 Co–O (2.02 Å), 4.2 La–O (2.54 Å) and 2.1 Ta–O (2.01 Å) bonds per nm², for the two new faces together.", "The slab's two sides differ, so its energy and stress are their means, and any pair of numbers is in the order of the terminations.", "The slab is bare and stoichiometric. A learned potential (PET-OMat) chose its cut.", "The values leave out spin–orbit coupling.", "The remaining notes are on the crystal's structure and ground state.", "r²SCAN can choose the wrong magnetic order, or give one to a crystal that really has none.", "r²SCAN puts the magnetic metals Cr, Fe and Co too low in energy beside many of their compounds, so this crystal's energy above the hull may be too high."], "caution": "Some of these results are doubtful; see the notes after them.", "structure": {"cell": {"a": 4.017, "c": 11.796}, "sites": [["Ba", "2g", 0, 0, 0.3057], ["La", "1a", 0, 0, 0], ["Co", "2h", 0.5, 0.5, 0.1531], ["Ta", "1d", 0.5, 0.5, 0.5], ["O", "2e", 0, 0.5, 0.5], ["O", "2h", 0.5, 0.5, 0.3343], ["O", "4i", 0, 0.5, 0.1322]], "relaxed_in": "r²SCAN", "starting_structure": "a calculated one from the Open Quantum Materials Database", "slab": {"atoms": 140, "thickness_A": 20.1, "surface_cell": {"a": 8.03, "b": 11.8, "gamma": 90.0}}}, "values": {"mean_surface_energy_J_per_m2": null, "ionisation_energy_eV": null, "electron_affinity_eV": null}, "ground_state": {"method": "r²SCAN", "program": "dft", "energy_above_hull_meV_per_atom": 28, "magnetic_order": "antiferromagnetic"}, "notes_on_the_results": {"notes": ["As cut, the slab seems to have an electric field inside, from a polar cut or from charge that passes between its sides, and it wasn't relaxed. Another termination of this face needn't have one. Such a field tilts a slab's levels, and makes its energy depend on its thickness. So its figures are unreliable, and none is given as a value.", "In r²SCAN+U (U = 2.3 eV on Co) the crystal has a gap of 0.79 eV. Here it's relaxed and cut without the U, since our slabs can't be started from the orbitals that it fills with one. The slab's d or f electrons may still have settled in other orbitals than the crystal's, which isn't checked directly.", "The remaining notes are on the crystal's structure and ground state.", "Without a U, the gap in r²SCAN of a compound with moments on an open d shell can be several times too narrow.", "The ground state's values with spin–orbit coupling are from two runs, with it and without it. The run with it is a repeat by direct minimisation, since a first one ended in another state. The run without it has the ground state's energy to within 3 meV per atom, and no repeat with it ended clearly lower, though a few starts can't rule out a lower state."], "on_the_method": {"known_error": "None applies, since it gives no value."}}, "run_times": {"this_property": ["The learned potential PET-OMat, first guess at the structure, which DFT may not use (28 atoms): 15 s on 4 vCPUs (AMD EPYC).", "The learned potential PET-OMat, screening and relaxations of candidate slabs, 5 runs: from 62 s (at most 96 atoms, 1 face) to 8.5 min (at most 200 atoms, 7 faces) on 16 vCPUs (AMD EPYC), summing to 15 min.", "r²SCAN relaxation in a fixed cell, with its SCF unconverged, 2 runs (112 atoms, 9 k-points, spin-polarised, cell with vacuum): 47 to 75 min each on 16 vCPUs (AMD EPYC).", "r²SCAN relaxation in a fixed cell, with its SCF unconverged (112 atoms, 9 k-points, spin-polarised, cell with vacuum): 2.1 h on 32 vCPUs (Intel Xeon).", "r²SCAN single point, 8 runs (spin-polarised): from 47 s (28 atoms, 75 k-points) to 27 min (56 atoms, 25 k-points, cell with vacuum) on 16 vCPUs, summing to 45 min.", "r²SCAN single point, 4 runs (spin-polarised, cell with vacuum): from 45 min (84 atoms, 16 k-points) to 3.7 h (140 atoms, 12 k-points) on 32 vCPUs, summing to 7.8 h.", "r²SCAN single point (28 atoms, 9 k-points, spin-polarised, cell with vacuum): 36 s on 4 vCPUs (AMD EPYC).", "r²SCAN single point, with its SCF unconverged, 3 runs (spin-polarised, cell with vacuum): from 24 min (56 atoms, 100 k-points) to 2.8 h (140 atoms, 12 k-points) on 16 vCPUs, summing to 4.0 h.", "r²SCAN single point, with its SCF unconverged (140 atoms, 35 k-points, spin-polarised, cell with vacuum): 75 min on 32 vCPUs (AMD EPYC).", "r²SCAN single point, out of memory (140 atoms, 35 k-points, spin-polarised, cell with vacuum): 5 s on 32 vCPUs (Intel Xeon).", "r²SCAN relaxation in a fixed cell, 3 runs (spin-polarised, cell with vacuum): from 2.3 min (28 atoms, 16 k-points, 8 steps) to 80 min (84 atoms, 9 k-points, 11 steps) on 16 vCPUs (AMD EPYC), summing to 88 min.", "r²SCAN single point with band energies, 2 runs (spin-polarised): 19 s (28 atoms, 75 k-points, bands at 1 k-point) and 2.7 min (56 atoms, 25 k-points, bands at 28 k-points, cell with vacuum) on 16 vCPUs (AMD EPYC).", "r²SCAN single point with band energies (28 atoms, 18 k-points, bands at 1 k-point, spin-polarised): 38 s on 4 vCPUs (AMD EPYC).", "HSE06 single point with band energies (28 atoms, 18 k-points, bands at 3 k-points, spin-polarised): 5.1 min on 16 vCPUs (AMD EPYC).", "HSE06 single point (28 atoms, 9 k-points, spin-polarised, cell with vacuum): 2.4 h on 16 vCPUs (AMD EPYC).", "Together these used 533 vCPU-hours.", "These runs were for 5 cuts of its faces together."]}}